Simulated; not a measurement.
{"formula": "Ca2RhB10", "space_group": "Pbam", "property": "relaxed structure and formation energy", "method": {"name": "r²SCAN", "program": "dft", "known_error": "On alloys and other crystals with few anions or none in our tests, it missed measured formation enthalpies by 0.05 eV per atom and volumes by 1.5% on average. Its competing phases and elements may have used any of our builds. Put on one zero, their energies agreed within 0.13 meV per atom in nine of ten, but about one magnetic run in fifty ended in another state."}, "notes": ["A learned potential took the relaxation's first steps, and DFT finished it. No distortion of lower symmetry was looked for, except any that an order of spins or orbitals brings, so the crystal may be unstable against one.", "The hull is built from a list of measured and predicted phases of these elements, in the same method. Most of those were relaxed by a learned potential and then loosely by DFT, which in a few left the potential's cell as it was.", "In our tests the cohesive energies of 22 transition metals missed by 0.4 eV per atom on average, and a compound carries its elements' errors in proportion.", "The states at the Fermi level are averaged over about 0.1 eV.", "A label such as B1 counts that element's sites, in the structure's order.", "The formation energy is relative to fcc Ca, fcc Rh and α-rhombohedral B.", "Our list of phases has no other structure of this formula, so none was compared."], "values": {"formation_energy_eV_per_atom": -0.458, "energy_above_hull_meV_per_atom": 61, "cohesive_energy_eV_per_atom": 5.96, "band_gap_eV": 0.0, "states_at_fermi_level_per_eV_per_atom": 0.18, "unenhanced_sommerfeld_coefficient_mJ_per_K2_per_mol_of_atoms": 0.42, "density_g_per_cm3": 3.56, "volume_Å3_per_atom": 10.44, "magnetic_order": "none", "dimensions_of_bonding": 3, "is_polar": false, "nearest_neighbours_Å": {"B–B": 1.66, "Rh–B": 2.21, "Ca–B": 2.93}, "neighbours": {"Ca": "20 B at 2.93 to 3.04 Å and 2 Rh at 3.08 Å", "Rh": "8 B (2 at 2.21, 4 at 2.22 and 2 at 2.24 Å) and 4 Ca at 3.08 Å", "B1": "4 B (1 at 1.67, 1 at 1.75 and 2 at 1.78 Å), 1 Rh at 2.21 Å and 4 Ca (2 at 2.94 and 2 at 3.01 Å)", "B2": "4 B (1 at 1.68, 1 at 1.76 and 2 at 1.79 Å), 1 Rh at 2.24 Å and 4 Ca (2 at 2.96 and 2 at 2.98 Å)", "B3": "5 B (1 at 1.67, 3 at 1.75 and 1 at 1.76 Å) and 4 Ca (2 at 2.96 and 2 at 2.97 Å)", "B4": "4 B at 1.66 to 1.79 Å, 1 Rh at 2.22 Å and 4 Ca (2 at 2.93, 1 at 3.02 and 1 at 3.04 Å)"}, "shortest_distances_of_other_pairs_Å": {"Ca–Ca": 3.87}, "lowest_mixture_of_other_formulas": [{"formula": "CaB6", "space_group": "Pm-3m", "share_of_atoms": 0.808, "formation_energy_eV_per_atom": -0.477, "structure_is_from": "the Materials Project"}, {"formula": "CaRh2B2", "space_group": "Fddd", "share_of_atoms": 0.192, "formation_energy_eV_per_atom": -0.696, "structure_is_from": "the Materials Project"}], "energy_above_that_mixture_meV_per_atom": 61}, "structure": {"cell": {"a": 5.701, "b": 11.405, "c": 4.176}, "sites": [["Ca", "4g", 0.2072, 0.365, 0], ["Rh", "2b", 0, 0, 0.5], ["B", "4h", 0.0518, 0.1922, 0.5], ["B", "4h", 0.118, 0.5441, 0.5], ["B", "4h", 0.1421, 0.6976, 0.5], ["B", "8i", 0.2159, 0.1185, 0.1989]], "relaxed_in": "r²SCAN", "before_relaxation": {"source": "a calculated one from the Alexandria database", "space_group": "Pbam", "cell": {"a": 5.716, "b": 11.442, "c": 4.199}, "sites": [["Ca", "4g", 0.2091, 0.3651, 0], ["Rh", "2b", 0, 0, 0.5], ["B", "4h", 0.0536, 0.1923, 0.5], ["B", "4h", 0.1167, 0.5446, 0.5], ["B", "4h", 0.1409, 0.6977, 0.5], ["B", "8i", 0.2175, 0.1191, 0.1987]]}}, "notes_on_the_results": {"notes": ["No moments survive from a start with parallel spins."]}, "run_times": {"relaxation_and_ground_state": ["The learned potential PET-MAD, first guess at the structure, which DFT may not use (26 atoms): 16 s on 4 vCPUs (Intel Xeon).", "r²SCAN single point (26 atoms, 32 k-points, spin-polarised): 19 s on 4 vCPUs (AMD EPYC).", "r²SCAN single point, 3 runs (26 atoms): from 7 s (150 k-points, light settings) to 14 s (324 k-points) on 16 vCPUs (AMD EPYC), summing to 32 s.", "r²SCAN relaxation (26 atoms, 140 k-points, 6 steps): 17 s on 16 vCPUs (AMD EPYC).", "r²SCAN single point with band energies (26 atoms, 180 k-points, bands at 156 k-points): 18 s on 16 vCPUs (AMD EPYC).", "Together these used 20 vCPU-minutes."]}}